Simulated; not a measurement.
{"formula": "Ca4YIn5", "space_group": "P4/mmm", "property": "plasma frequency and Fermi velocity", "method": {"name": "r²SCAN", "program": "The DFT code and BoltzTraP2 26.3.1", "known_error": "In our tests on 28 metals, its plasma frequencies missed the measured ones by 13% in the median and were mostly too high, most of all in the magnets Fe and FeSn, at 1.7 and 2.6 times the measured."}, "notes": ["BoltzTraP2 interpolated the bands from 1296 irreducible k-points. The sums over the Fermi surface are at 300 K, without spin–orbit coupling. The plasma frequency is Drude's, unscreened. All electrons are taken to have one mean free path λ, which isn't calculated. Correlations that make electrons heavier are left out."], "values": {"plasma_frequency_eV": 4.95, "rms_fermi_velocity_1e5_m_per_s": 7.86, "resistivity_times_mean_free_path_1e-16_ohm_m2": 16.7, "lowest_plasma_frequency_eV": 4.43, "highest_plasma_frequency_eV": 5.19, "resistivity_times_mean_free_path_along_best_axis_1e-16_ohm_m2": 15.3, "resistivity_times_mean_free_path_along_worst_axis_1e-16_ohm_m2": 20.3}, "structure": {"cell": {"a": 3.817, "c": 19.151}, "sites": [["Ca", "2g", 0, 0, 0.1976], ["Ca", "2g", 0, 0, 0.3988], ["Y", "1a", 0, 0, 0], ["In", "1d", 0.5, 0.5, 0.5], ["In", "2h", 0.5, 0.5, 0.0952], ["In", "2h", 0.5, 0.5, 0.2976]], "relaxed_in": "r²SCAN", "starting_structure": "a calculated one from the Alexandria database"}, "ground_state": {"method": "r²SCAN", "program": "dft", "energy_above_hull_meV_per_atom": 7, "magnetic_order": "none"}, "notes_on_the_results": {"notes": ["The plasma frequency is 5.19 eV in the ab plane and 4.43 along c, with a root mean square of 4.95. On their own k-mesh, these sums have 0.42 states per eV and atom at the Fermi level.", "The resistivity times λ is 15.3 × 10⁻¹⁶ Ω m² in the ab plane and 20.3 along c, with a harmonic mean of 16.7."]}, "run_times": {"this_property": ["r²SCAN single point with band energies (10 atoms, 162 k-points, bands at 44 k-points): 24 s on 4 vCPUs (AMD EPYC).", "r²SCAN single point with band energies, 8 runs (10 atoms, 162 k-points): from 12 s (bands at 98 k-points) to 40 s (bands at 1,296 k-points) on 16 vCPUs (AMD EPYC), summing to 3.3 min.", "BoltzTraP2, band interpolation and Boltzmann transport, 5 runs (10 atoms, 10 bands): from 14 s (44 irreducible k-points) to 20 s (1,296 irreducible k-points) on 4 vCPUs (Intel Xeon), summing to 81 s.", "Together these used 60 vCPU-minutes."]}}